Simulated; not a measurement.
{"formula": "La2SbN", "space_group": "P4/nmm", "property": "surface energy and work function", "of": {"face": "(1 0 0)", "termination": "La2SbN, with La2SbN at 2.39 Å beneath it as cut"}, "method": {"name": "r²SCAN+rVV10 on a slab", "program": "dft", "known_error": "In our r²SCAN tests, work functions were 0.2 eV too low on average and up to 0.7 (37 faces of 16 crystals), and five elements' mean surface energies within 21% of measurement; compounds' are untested."}, "notes": ["The surface stress is rough: in our test on one face of a metal, it went from 0.8 to 1.9 N/m with the mesh and the thickness.", "The cut breaks 13.4 La–Sb (3.39 to 3.69 Å), 8.9 La–La (3.38 to 3.92 Å) and 4.5 La–N (2.53 Å) bonds per nm², for the two new faces together.", "The slab is bare and stoichiometric. A learned potential (PET-OMat) chose its cut and starting positions, from which r²SCAN+rVV10 relaxed it. A reconstruction may have been missed, and no other thickness was tried.", "The values leave out spin–orbit coupling."], "caution": "Some of these results are doubtful; see the notes after them.", "structure": {"origin_choice": 2, "cell": {"a": 4.775, "c": 9.41}, "sites": [["La", "2a", 0.75, 0.25, 0], ["La", "2c", 0.25, 0.25, 0.3309], ["Sb", "2c", 0.25, 0.25, 0.7009], ["N", "2c", 0.25, 0.25, 0.0902]], "relaxed_in": "r²SCAN+rVV10", "starting_structure": "a calculated one, made by putting other elements into a structure from the Materials Project or the Crystallography Open Database and relaxing it with the learned potential PET-OMat", "slab": {"atoms": 24, "thickness_A": 14.3, "surface_cell": {"a": 4.78, "b": 9.41, "gamma": 90.0}}}, "values": {"surface_energy_J_per_m2": 1.0, "work_function_eV": null, "tensile_surface_stress_averaged_over_directions_N_per_m": 1.5, "outer_atoms_move_out_from_slab_middle_A": {"La": {"least": -0.32, "greatest": 0.17}, "Sb": -0.08, "N": -0.14}}, "ground_state": {"method": "r²SCAN+rVV10", "program": "dft", "energy_above_hull_meV_per_atom": 0, "magnetic_order": "none"}, "notes_on_the_results": {"notes": ["The crystal has next to no gap, but the slab has one of 0.48 eV, and its Fermi level is taken at the middle of that. So its levels are unreliable, and aren't given as values.", "The remaining notes are on the crystal's structure and ground state.", "The ground state's bands, in r²SCAN+rVV10, touch or overlap only slightly, and that functional can close a real gap."]}, "run_times": {"this_property": ["The learned potential PET-OMat, first guess at the structure, which DFT may not use (8 atoms): 7 s on 4 vCPUs (AMD EPYC).", "The learned potential PET-OMat, screening and relaxations of candidate slabs, 3 runs (at most 112 atoms): from 33 s (1 face) to 2.3 min (13 faces) on 16 vCPUs (AMD EPYC), summing to 3.5 min.", "r²SCAN+rVV10 relaxation in a fixed cell, 4 runs (cell with vacuum): from 22 s (16 atoms, 64 k-points, 5 steps) to 1.8 min (24 atoms, 32 k-points, 6 steps) on 16 vCPUs (Intel Xeon), summing to 5.3 min.", "r²SCAN+rVV10 single point, 7 runs: from 15 s (8 atoms, 1,008 k-points) to 82 s (24 atoms, 72 k-points, cell with vacuum) on 16 vCPUs (Intel Xeon), summing to 5.4 min.", "r²SCAN+rVV10 single point with band energies, 3 runs (24 atoms, 72 k-points, bands at 18 k-points, cell with vacuum): 52 to 87 s each on 16 vCPUs, summing to 3.2 min.", "Together these used 4.7 vCPU-hours.", "These runs were for 4 cuts of its faces together."]}}